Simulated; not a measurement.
{"step": "ScCp3* → ScCp2* + (Cp)*", "covered_by": "CH3CH(CH2)CH3*, 5 in the cell, or 2.5 a nm²", "abbreviations": {"CH3CH(CH2)CH3": "isobutyl, C4H9", "Cp": "cyclopentadienyl, C5H5"}, "face": "Al₃Sc(111)", "about": "Part of a network of reactions for the thermal atomic layer deposition of Al3Sc on itself. The slab was cut from the crystal at rev-vdW-DF2's lattice (a = 4.094 Å), and is 7.3 Å thick, with its lowest 50% of atoms held and Al and Sc outermost. In rev-vdW-DF2 it had the lowest surface energy of 9 endings of 5 low-index faces that aren't polar, each in its smallest cell, at chemical potentials midway between those of the film's equilibria with its two neighbouring solids. In rev-vdW-DF2's tests of this slab with Cl, CO and an adatom, a finer k-mesh than the energies' moved an energy of adsorption by up to 0.03 eV (2.3%), a wider cell (where the site was the same) by 0.04 eV (2.8%), and more held layers by 0.11 eV (7.6%), where the percentages are of those energies' mean size.", "method": "Plane-wave PAW DFT in our DFT code. rev-vdW-DF2 made the structures and vibrations, from starts that learned potentials proposed, and r²SCAN+rVV10, optB88-vdW and RPBE are single points on those structures. optB88-vdW is close kin to rev-vdW-DF2, so their agreement shows little. RPBE has no dispersion, so it binds large fragments too weakly, to the slab and to each other. A star marks what is adsorbed. Energies are electronic, with no zero-point energy unless they say so. PET-MAD ran with D3 dispersion. The slab is Al84Sc28, with its lowest 56 atoms held, in a cell of 2.03 nm² by 27.5 Å, with a dipole correction. Its k-mesh is 2×2 shifted for structures and 2×2 shifted for energies, which are extrapolated from a Gaussian smearing of 0.2 eV. Each energy had a search for lower electronic states. rev-vdW-DF2's also tested for a magnet, and the other methods have spin only where it found one. In a bond or a structure the slab's atoms are marked (s) and the layer's (l), and z is from the slab's highest atom under the layer alone. Atoms count as bonded within 1.22 times the sum of their covalent radii plus 0.1 Å, and hollows of different stacking aren't told apart. Wavenumbers are with the slab held still, so by the reduced mass the stretch of a bond to one of its atoms is too low, by up to about half where that atom is much the lighter. The layer is held still too, so the stretch of a heavy atom's bond to one of its light atoms can be several times too low. The layer's copies are spectators, and whatever the equation names is added to them. Every structure has that same count, which stay whole on the slab but are arranged anew, and its energy is taken against the layer alone, as its own search arranged it, which needn't be the lowest way. What is added can squeeze the spectators into the rest of a small cell, which can cost more than on a wide face at this coverage. Only a metal atom that is added, bare or in a complex, may bond to spectators, and not if one of its ligands is their like. Any other bond to one counts as another species, and so as another step. Whether such a layer would form, or last at a process's temperature, isn't tested here. Each reactant and product is at its lowest found, in a cell of its own with the whole layer. But ScCp3* was sought by landing the free molecule, so a lower form may lie behind a barrier. A path may pass through such a form, and the values still count from the given one.", "the_layer_alone_in_rev-vdW-DF2": {"copies_by_their_bonds": {"C to 1 Al and 1 Sc; H to 1 Sc": 5}}, "search": "The learned potential PET-MAD began 32 scans, tried tops in 64 further arrangements of the spectators, and refined the lowest. DFT tried 3 of its lowest paths, and a lower one may exist. Moves between sites, of the spectators too, are taken to be faster than the step.", "known_errors": ["Against 15 barriers of small molecules on Ru, Rh, Ir and NiAl, derived from measurements (three are those of functionals that match molecular beams, one of them RPBE), the mean absolute error was 0.41 eV (46% of the mean size) in rev-vdW-DF2, 0.50 (55%) in r²SCAN+rVV10, 0.35 (39%) in optB88-vdW and 0.16 (18%) in RPBE. On average rev-vdW-DF2 put the 7 from the gas 0.56 eV (77%) too low, the 5 splittings on the surface 0.29 eV (31%) too low and the 3 recombinations 0.28 eV (22%) too high. In rev-vdW-DF2, 29 differences between them of over 0.2 eV (0.87 on average) were 58% off, and 86% had the right sign. So rev-vdW-DF2 missed our pass mark (0.2 eV and 25%, with differences under 50% off and 85% right in sign). RPBE met it. Trends between faces are barely tested. No measured case had a halogen, a precursor or a large ligand, or was on Mo or a silicide.", "In all 26 whole reactions that were checked against tabulated enthalpies (of metal halides, carbonyls and RuO₄), all four methods put the way from the gaseous precursor to the film too far uphill, by a mean 1.6 to 1.9 eV a molecule (47% to 57% of the mean size). Their spread doesn't show this error, and how it's shared among the steps is unknown.", "That check is of clean faces. Among spectators only two values were checked, water's binding among O on Ru and CO's barrier to burning among O on Rh (with 0.44 of a layer, against the measured 0.5), and the mean absolute error was 0.18 eV (20% of the mean size) in rev-vdW-DF2, 0.33 (37%) in r²SCAN+rVV10, 0.18 (21%) in optB88-vdW and 0.27 (30%) in RPBE. These are too few for a pass.", "A lower arrangement may exist. A fragment that is no step's reactant has seldom had such a start.", "Of 161 random states and tops on covered faces, a search twice as long from another seed found one lower by over 0.1 eV for 29 (18%), by 1.12 eV at most, and only a higher one for 25. It found one for 1 of the 2 that had none.", "In 14 random cases with no spin in the narrower cells, VASP's r²SCAN+rVV10 gave the saddles' heights over their two ends within 0.008 eV of this program's on average (1.0% of their mean size), and 0.04 eV at worst."], "outcome": "On the lowest proposed path DFT couldn't converge this step's saddle, so the barrier is only an estimate, which may be too high or too low. The top is no stationary point: DFT relaxed it with its reacting coordinates held where PET-MAD's path was highest, and with springs on any other bond within the adsorbate that was about to part. Its distances from the slab were held too, as a first relaxation slid away from that point or was otherwise unsound. ", "in_rev-vdW-DF2": {"apart": {"ScCp3*": "C to 1 Sc (×5)"}, "at_the_top": {"bonds_to_the_slab_Å": {"C22–Sc(s)": [2.61], "C24–Sc(s)": [2.62], "C26–Sc(s)": [2.58], "C28–Sc(s)": [2.54], "C30–Sc(s)": [2.57]}, "own_bonds_Å": {"Sc1–C2": 2.46, "Sc1–C4": 2.46, "C2–C4": 1.42, "Sc1–C6": 2.44, "C4–C6": 1.42, "Sc1–C8": 2.45, "C6–C8": 1.42, "Sc1–C10": 2.45, "C2–C10": 1.42, "C8–C10": 1.42, "Sc1–C12": 2.43, "Sc1–C14": 2.44, "C12–C14": 1.42, "Sc1–C16": 2.45, "C14–C16": 1.42, "Sc1–C18": 2.47, "C16–C18": 1.42, "Sc1–C20": 2.46, "C12–C20": 1.42, "C18–C20": 1.42, "C22–C24": 1.43, "C24–C26": 1.42, "C26–C28": 1.42, "C22–C30": 1.42, "C28–C30": 1.42}, "bader_charge_e": -0.31, "bader_charges_e": {"Sc1": 1.59, "C2": -0.16, "C4": -0.13, "C6": -0.18, "C8": -0.17, "C10": -0.16, "C12": -0.17, "C14": -0.14, "C16": -0.17, "C18": -0.18, "C20": -0.15, "C22": -0.16, "C24": -0.16, "C26": -0.15, "C28": -0.16, "C30": -0.15}, "work_function_eV": {"the_layer_alone": 3.83, "with_it": 3.28}, "moment_of_the_cell_μB": 0.19, "wavenumbers_cm-1": "13i 43 47 62 70 73 79 83 90 101 114 157 187 245 246 250 259 262 285 328 404 590 591 591 595 603 604 677 707 736 757 759 764 768 771 790 809 814 819 824 827 831 834 847 854 864 869 884 980 993 996 1004 1010 1012 1036 1043 1045 1051 1055 1059 1105 1121 1125 1229 1238 1246 1336 1339 1349 1357 1358 1360 1401 1405 1413 1421 1423 1425 2999 3048 3100 3100 3111 3122 3124 3127 3133 3138 3140 3147 3155 3161 3167", "to_the_nearest_spectators_Å": ["H11–H(l) 1.95", "H7–H(l) 2.16", "H17–H(l) 2.17"]}}, "notes": ["On the clean face's lowest proposed path DFT found no saddle, as it only falls towards the products, so there is no top to compare.", "In RPBE the reactant lies above the free molecule at this structure, so barriers and rates from that state mean little there."], "doubts": ["The barrier to getting through the layer from the gas has no estimate here, and may be what limits this step."], "run_times": ["a search for a fragment's layers with the learned potential PET-MAD (268 atoms): 8,080 s on 16 vCPUs (Intel Xeon).", "anneals by molecular dynamics, and relaxations with a learned potential, and not DFT (177 atoms): 40 s on one shared H100.", "relaxations with a learned potential, and not DFT (177 atoms): 1 s on one shared H100.", "rev-vdW-DF2 relaxation of a slab in our DFT code, 4 runs (177 atoms): 186 to 305 s each on 16 vCPUs (AMD EPYC, Intel Xeon).", "rev-vdW-DF2 single point on a slab in our DFT code, with a search for lower electronic states, 4 runs (177 to 208 atoms): 93 to 904 s each on 16 vCPUs (AMD EPYC, Intel Xeon).", "a search for a fragment's poses with the learned potential PET-MAD (143 atoms): 1,975 s on 16 vCPUs (AMD EPYC).", "a search for a step's saddles with the learned potential PET-MAD, 2 runs (143 to 208 atoms): 3,047 to 5,340 s each on 16 vCPUs (AMD EPYC, Intel Xeon).", "a search for a fragment's poses among spectators with the learned potential PET-MAD (208 atoms): 1,163 s on 16 vCPUs (AMD EPYC).", "rev-vdW-DF2 search for a saddle and its ends in our DFT code, with the learned potential PET-MAD choosing the steps, 2 runs (208 atoms): 12,059 to 20,631 s each on 16 vCPUs (Intel Xeon).", "r²SCAN+rVV10 single point on a slab in our DFT code, with a search for lower electronic states, 2 runs (177 to 208 atoms): 128 to 488 s each on 16 vCPUs (AMD EPYC, Intel Xeon).", "optB88-vdW single point on a slab in our DFT code, with a search for lower electronic states, 2 runs (177 to 208 atoms): 68 to 389 s each on 16 vCPUs (Intel Xeon).", "RPBE single point on a slab in our DFT code, with a search for lower electronic states, 2 runs (177 to 208 atoms): 74 to 361 s each on 16 vCPUs (Intel Xeon).", "rev-vdW-DF2 relaxation of a held top in our DFT code, with the learned potential PET-MAD choosing the steps (208 atoms): 899 s on 16 vCPUs (Intel Xeon).", "rev-vdW-DF2 force constants of an adsorbate by finite differences in our DFT code, 6 runs (208 atoms): 2,870 to 6,376 s each on 16 vCPUs (Intel Xeon)."]}